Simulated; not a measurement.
{"fragment": "AlH2", "formula": "AlH2", "face": "Co(0001)", "about": "Part of a network of reactions for the thermal atomic layer deposition of Co on itself. The slab was cut from the crystal at rev-vdW-DF2's lattice (a = 2.478, c = 4.003 Å), and is 6.0 Å thick, with its lowest 50% of atoms held. It's a magnet in rev-vdW-DF2, with up to 1.7 μB on an atom, and the learned potentials that proposed its structures take no spin. In rev-vdW-DF2's tests of this slab with Cl, CO and an adatom, a finer k-mesh than the energies' moved an energy of adsorption by up to 0.02 eV (1.2%), a wider cell (where the site was the same) by 0.01 eV (0.7%), and more held layers by 0.02 eV (0.9%), where the percentages are of those energies' mean size. r²SCAN+rVV10 makes the clean slab a stronger magnet than rev-vdW-DF2 does (1.80 μB an atom against 1.67), and can stand apart on it: counted from CH₄ and H₂, it puts a C atom 0.67 eV higher, against at most 0.13 on the pure metals without spin.", "method": "Plane-wave PAW DFT. rev-vdW-DF2 made the structures and vibrations, from starts that learned potentials proposed, and r²SCAN+rVV10, optB88-vdW and RPBE are single points on those structures. optB88-vdW is close kin to rev-vdW-DF2, so their agreement shows little, and RPBE has no dispersion, so it binds large fragments too weakly. A star marks what is adsorbed. Each fragment is alone in its cell on a clean face, where a film that grows is crowded and rough. Energies are electronic, with no zero-point energy unless they say so. The slab is Co64, with its lowest 32 atoms held, in a cell of 0.85 nm² by 22.5 Å, with a dipole correction. Its k-mesh is 2×2 shifted for structures and 3×3 shifted for energies, which are extrapolated from a Gaussian smearing of 0.2 eV. Each energy had a search for lower electronic states. rev-vdW-DF2's also tested for a magnet, and the other methods have spin only where it found one. Free molecules and solids were relaxed in rev-vdW-DF2 too, in cells and meshes of their own, and each method has one cutoff for them and the slab. Atoms count as bonded within 1.22 times the sum of their covalent radii plus 0.1 Å, and hollows of different stacking aren't told apart. Wavenumbers are with the slab held still, so by the reduced mass the stretch of a bond to one of its atoms is too low, by up to about half where that atom is much the lighter.", "search": "The learned potential PET-MAD relaxed 32 starts, which were made by docking it at random sites. Another learned potential relaxed 96 more starts. DFT relaxed 3 of the proposed structures.", "known_errors": ["Against 9 binding energies of H, O and small molecules on Ru, Rh and Ir, derived from measurements, the mean absolute error was 0.33 eV (29% of the mean size) in rev-vdW-DF2, 0.49 (43%) in r²SCAN+rVV10, 0.33 (29%) in optB88-vdW and 0.29 (25%) in RPBE. In rev-vdW-DF2, all of them were too strong. RPBE's error is mostly that of NH₃ and two alkanes, which it binds too weakly or not at all. In rev-vdW-DF2, 7 differences between them of over 0.2 eV (0.61 on average) were 25% off, and 100% had the right sign. So rev-vdW-DF2 missed our pass mark (0.2 eV and 25%, with differences under 50% off and 85% right in sign). Trends between faces are barely tested. No measured case had a halogen, a precursor or a large ligand, or was on Mo or a compound.", "In all 26 whole reactions that were checked against tabulated enthalpies (of metal halides, carbonyls and RuO₄), all four methods put the way from the gaseous precursor to the film too far uphill, by a mean 1.6 to 1.9 eV a molecule (47% to 57% of the mean size). Their spread doesn't show this error, and how it's shared among the steps is unknown.", "A random 75 early fragments were searched again, about three times as hard and from another seed. In rev-vdW-DF2 that found a state over 0.1 eV lower (3% of a mean formation energy) in 6 of them, by at most 0.8 eV. The larger ones among them had had about 50 to 65 starts on PET-MAD, where later ones have 112."], "first_starts_that_became_something_else_on_PET-MAD": {"Al* + 2 H*": 18, "AlH* + H*": 14}, "outcome": "No minimum was found in which it stays whole. In rev-vdW-DF2 the lowest of its starts relaxed to AlH* + H*.", "run_times": ["a search for a fragment's poses with the learned potential PET-MAD (67 atoms): 99 s on 16 vCPUs (AMD EPYC).", "relaxations with a learned potential, and not DFT (67 atoms): 13 s on one shared H100.", "rev-vdW-DF2 relaxation of a slab, 4 runs (64 to 67 atoms): 82 to 268 s each on 16 vCPUs (AMD EPYC, Intel Xeon).", "rev-vdW-DF2 single point on a slab, with a search for lower electronic states, 2 runs (64 atoms): 138 to 294 s each on 16 vCPUs (Intel Xeon).", "r²SCAN+rVV10 single point on a slab, with a search for lower electronic states (64 atoms): 241 s on 16 vCPUs (AMD EPYC).", "optB88-vdW single point on a slab, with a search for lower electronic states (64 atoms): 277 s on 16 vCPUs (Intel Xeon).", "RPBE single point on a slab, with a search for lower electronic states (64 atoms): 124 s on 16 vCPUs (AMD EPYC)."]}